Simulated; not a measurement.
{"compound": "Ir(cod)(C5H6B)", "formula": "C13H18BIr", "g_per_mol": 377.3, "ligands_with_charges_guessed_from_their_bond_lengths": {"cod": "C1CC=CCCC=C1, bound by 4 C in the start", "C5H6B": "B1C=CC=C[CH-]1, bound by 1 B and 5 C in the start"}, "crystal": "This packing is hypothetical. The start is the measured structure of Rh(cod)(C5H6B) (at 293 K, Yuan et al., 2011, doi:10.1021/om200396k; COD 4063579), with its Rh replaced by Ir. A real crystal of the compound, if there is one, may pack or join in another way, which would probably make it less volatile. Some of its sites were disordered, and only one of each was kept. As it's used here, it's in P2_1/c and is made of molecules, with 4 C13H18BIr in a primitive cell.", "method": "Plane-wave PAW DFT in VASP 6.6.1, at 520 eV, without spin–orbit coupling. rev-vdW-DF2 relaxed the crystal, with its cell and in its starting symmetry unless a mode at Γ proved clearly unstable, and the free molecule. r²SCAN-D4, r²SCAN+rVV10 and, in all but the dearest crystals, PBE0-D4 are single points on those structures. The compound is taken to stay this crystal and to evaporate whole: melting, other crystal forms, the loss of a ligand and decomposition weren't calculated, so a value doesn't show that it can be sublimed. Each molecule is in a cube that keeps it over 9 Å from its images, with a dipole correction. The crystal's k-mesh is 2×2×2 for its energies, in a primitive cell of 8.2×10.8×13.1 Å, and repeats over at least 10.5 Å for its relaxation. PBE0's exact exchange is cut off at 7 Å in both phases. No larger or smaller molecule was tried in the vapour. Its vibrations weren't calculated, so it has no vapour pressure, and the crystal's stability is untested.", "known_errors": ["In a check against measurements, rev-vdW-DF2 met our marks for enthalpies and temperatures, but missed our mark for changes between like compounds. They're mostly halides, carbonyls, cyclopentadienyls and β-diketonates, with no amide or alkoxide. Some vibrations, single points and gases' shapes were redone after its first scores.", "On 69 measured crystals the enthalpy's mean error was 13% in rev-vdW-DF2, 13% in r²SCAN-D4, 19% in r²SCAN+rVV10 and 11% in PBE0-D4, with biases of +8%, +3%, +17% and +3%. Part of that is the measurements', as two of one compound differ by 13% on average, in the 39 that have several. In rev-vdW-DF2 the change between 92 like pairs was off by 14 kJ/mol (81% of its mean size), with the right sign in 40 of the 53 changes of 10 kJ/mol or more.", "On 29, the kelvins at which a measured pressure is reached were off by 8%, 12%, 8% and 12%, in that order of methods, and the pressures by a mean 1.0, 1.6, 1.0 and 1.7 powers of ten. For the 16 metal-organics, hypothetical packings included, log10 of the calculated pressure over the measured one averaged +1.2, +1.9, +0.1 and +2.4, and 9 M(acac)3's entropies of sublimation were 12 to 20% too high, which r²SCAN+rVV10's high enthalpies offset.", "Hypothetical packings were off by 24% in 25 enthalpies and 15% in 6 temperatures, in rev-vdW-DF2. The worst temperature, ZrBr4's, was off by -44%.", "A second DFT program, our DFT code, repeated 44 early crystals' static energies on the same structures. It differed by a mean 1.5% in r²SCAN+rVV10, but was always lower in rev-vdW-DF2: by 4 to 7% for compounds with carbon, and by up to 18% for halides.", "In small crystals, 680 eV (six tested) or finer grids (five) moved the static energies by 0.6% at most. Another 3 Å on the least vacuum and the mesh's least repeat (eleven) moved them by up to 0.3%, or 2% in SbI3. A larger cell for the vibrations moved six crystals' entropies by up to 1.6%, and their lowest optical modes by up to 7%, but in 39 whose first cell had forces of over 0.04 eV/Å it moved the entropy by up to 6%, and in 17 of those a low mode by 10 to 58%. ", "For a random 30 early molecules of over 35 atoms, a longer search of the gas's shapes, from another seed, gained at most 0.6 kJ/mol (0.3% of the static energy). "], "spin": {"net_unpaired_electrons": "0", "about": "No other spin of the crystal's own molecule was calculated."}, "sublimation": [{"change": "Ir(cod)(C5H6B), crystal → Ir(cod)(C5H6B), gas", "static_energy_kJ_per_mol": {"rev-vdW-DF2": 100.0, "r²SCAN-D4": 88.9, "r²SCAN+rVV10": 101.0, "PBE0-D4": 90.3, "range": "12.1 kJ/mol, 13% of their mean size"}, "enthalpy_at_298_K_kJ_per_mol_guessed_as_2RT_less": {"rev-vdW-DF2": 95.1, "r²SCAN-D4": 84.0, "r²SCAN+rVV10": 96.1, "PBE0-D4": 85.3, "range": "12.1 kJ/mol, 13% of their mean size"}}], "parts_of_the_first_static_energy_kJ_per_mol": {"parting_the_rigid_molecules_in_rev-vdW-DF2": 106.9, "their_relaxing_in_the_gas_in_rev-vdW-DF2": -6.9, "the_D4_term_of_r²SCAN-D4": 65.9, "the_D4_term_of_PBE0-D4": 106.5}, "in_rev-vdW-DF2": {"mean_bonds_Å": {"relaxed_crystal": {"Ir–B": 2.371, "Ir–C": 2.232}, "gas": {"Ir–B": 2.416, "Ir–C": 2.216}}, "crystal": {"density_g_per_cm3": 2.224, "short_contacts_between_molecules_Å": {"H···H": 2.01, "C···H": 2.76, "B···H": 3.03}, "space_group": "P2_1/c", "hall_symbol": "-P 2ybc", "cell_Å_and_degrees": [8.231, 13.144, 10.763, 90.0, 104.602, 90.0], "fractional_sites": "Ir 0.8997 0.6057 0.2433; C 0.5500 0.6608 0.0638; C 0.5869 0.4855 0.2605; C 0.6015 0.7531 0.1527; C 0.5748 0.5819 0.3383; C 0.1372 0.5760 0.4130; C 0.1372 0.6988 0.2243; C 0.6891 0.5813 0.0820; C 0.7026 0.4988 0.1721; C 0.7425 0.7290 0.2700; C 0.7322 0.6476 0.3569; C 0.1137 0.4944 0.3248; C 0.1184 0.6132 0.1430; C 0.0983 0.5137 0.1910; B 0.1458 0.6856 0.3675; H 0.1522 0.7571 0.4384; H 0.5160 0.6864 0.9629; H 0.4358 0.6248 0.0801; H 0.4607 0.4601 0.2054; H 0.6378 0.4230 0.3273; H 0.4919 0.7832 0.1832; H 0.6436 0.8153 0.0995; H 0.5563 0.5605 0.4330; H 0.4636 0.6274 0.2916; H 0.1331 0.5562 0.5111; H 0.1369 0.7730 0.1775; H 0.7317 0.5649 0.9953; H 0.7533 0.4268 0.1460; H 0.8186 0.7949 0.3120; H 0.8039 0.6588 0.4567; H 0.0974 0.4160 0.3540; H 0.1078 0.6220 0.0402; H 0.0729 0.4497 0.1239"}, "gas": {"Ir(cod)(C5H6B)": {"search": "The learned potential OrbMol-v2 relaxed 16 shaken starts, with any groups turned, and no other isomer tried. DFT relaxed the shape that it has in the crystal's start, and the potential's lowest. The second ended lower, by 4.6 kJ/mol. One ring was then turned halfway to its next atom and it was relaxed again, which gained under 0.3 kJ/mol, if anything.", "ligand_atoms_at_bonding_distance": "Ir has 1 B and 9 C", "dipole_D": 2.84, "structure_Å": "Ir 0.217 -0.039 -0.011; C -2.270 1.502 1.034; C -2.141 0.462 -1.892; C -2.155 0.231 1.892; C -2.627 -0.719 -1.036; C 1.686 -1.691 0.363; C 2.139 0.718 1.086; C -1.046 1.681 0.137; C -1.011 1.224 -1.225; C -1.316 -0.837 1.216; C -1.505 -1.266 -0.151; C 1.860 -1.308 -1.003; C 2.161 1.046 -0.299; C 2.098 0.047 -1.329; B 1.948 -0.724 1.528; H 1.851 -1.060 2.679; H -2.371 2.384 1.687; H -3.182 1.480 0.415; H -2.975 1.146 -2.146; H -1.758 0.076 -2.851; H -3.155 -0.166 2.157; H -1.660 0.482 2.844; H -2.997 -1.524 -1.691; H -3.485 -0.426 -0.408; H 1.361 -2.726 0.527; H 2.177 1.564 1.779; H -0.439 2.565 0.365; H -0.400 1.815 -1.920; H -0.919 -1.586 1.911; H -1.220 -2.304 -0.366; H 1.735 -2.030 -1.816; H 2.227 2.091 -0.621; H 2.140 0.355 -2.376"}}}, "run_times": ["r²SCAN single point on a molecule, to choose its spin, in VASP (33 atoms): 60 s on 16 vCPUs (Intel Xeon).", "rev-vdW-DF2 relaxation of a crystal and its cell in VASP (132 atoms): 1,294 s on 16 vCPUs (AMD EPYC).", "single points on a crystal, up to r²SCAN+rVV10, in VASP (132 atoms): 414 s on 16 vCPUs (Intel Xeon).", "single points on a crystal, up to PBE0, in VASP (132 atoms): 5,874 s on 16 vCPUs (AMD EPYC).", "rev-vdW-DF2 single point on a molecule in its crystal's shape, in VASP (33 atoms): 52 s on 16 vCPUs (Intel Xeon).", "a search of a molecule's shapes, with the learned potential OrbMol-v2 (33 atoms): 99 s on 8 vCPUs (AMD EPYC).", "rev-vdW-DF2 relaxation of a molecule in VASP, 3 runs (33 atoms): 727 to 1,369 s each on 16 vCPUs (AMD EPYC, Intel Xeon).", "single points on a molecule, up to r²SCAN+rVV10, in VASP (33 atoms): 243 s on 16 vCPUs (AMD EPYC).", "single points on a molecule, up to PBE0, in VASP (33 atoms): 98 s on 16 vCPUs (Intel Xeon)."]}